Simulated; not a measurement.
{"molecule": "TiF(OH)2", "what": "The cross section and rate for the ionisation of fluorodihydroxotitanium by electrons, with its polarisability, in the gas", "formula": "H2FO2Ti", "ligands": {"OH": "hydroxo"}, "about": "Each species is calculated as one molecule in vacuum, in its lowest form found. Molecules are chosen to fill series, and some have never been made.", "series": ["The ions of MF(OH)2, in the gas", "The ions of Ti(OH)2X, in the gas", "The ions of TiFX2, in the gas", "The ions of TiFₙ(OH)2, in the gas", "The ions of TiF₃₋ₙ(OH)ₙ, in the gas", "The ions of TiF(OH)ₙ, in the gas"], "method": {"structure": "The lowest form found of the neutral, a doublet, from starts that the learned potential OrbMol-v2 proposed. It was relaxed in ωB97X-D3(BJ), in PySCF.", "cross_section": "The binary-encounter-Bethe (BEB) model of Kim and Rudd (Phys. Rev. A 50, 3954), a formula with no fitted constant, on the binding and kinetic energies of Hartree–Fock orbitals from PySCF 2.15.1. Those are in def2-TZVP. The level with the largest share (98%) of the orbital that ωB97X-D3(BJ)'s ion lacks is moved to ωB97M-V's vertical ionisation energy, as is any that lies above that, and the others keep Hartree–Fock's energies, which are often too deep. The rates depend strongly on those levels, so they're rougher than the peak. It's the total over all the ions that a collision gives, but leaves out excitation followed by autoionisation. Orbitals of like energies are listed together. Atoms beyond Ne have that basis uncontracted, and SBKJC core potentials, after Huo and Kim (Chem. Phys. Lett. 319, 576). Ionisation from those cores is left out.", "on_G₀W₀'s_levels": "The same sum, on ωB97X-D3(BJ)'s orbitals in that basis, with their binding energies from PySCF's G₀W₀ (density-fitted, by analytic continuation), and with no level moved. Each estimates a band of the photoelectron spectrum, without spin–orbit coupling, though beyond about 20 eV a real band often breaks up into satellites. Levels that DFT puts deeper than 40 eV only keep DFT's energies, and are marked so. A level's make-up is Löwdin's, in the free atoms' orbitals. Each spin has levels of its own, which only roughly stand for the ion's multiplets.", "dipole_and_polarisability": "ωB97M-V without its VV10 term, in PySCF, with all electrons in x2c-TZVPPall and diffuse functions. The polarisability is the electronic part alone, from the dipole in small static fields."}, "checks_against_measurements": ["On 1 measured peak cross section of a transition metal's compound, BEB on Hartree–Fock's levels is off by 0.30 Å² (2.0%), but that is too few to judge. BEB on G₀W₀'s levels is off by 9.7%.", "The rates, and the cross sections away from the peak, aren't checked.", "On 23 measured first photoelectron bands of transition metals' compounds (mostly closed shells), G₀W₀ is off by a mean of 0.25 eV (2.6%) and at most 0.7 eV, which passes the limit of 5% that was set beforehand. Their deeper levels aren't checked.", "On 16 measured polarisabilities (of hydrides, halides, three metallocenes and OsO4), ωB97M-V is off by a mean of 0.31 Å³ (3.6%), which passes the limit of 6% that was set beforehand, as do its trends. It had no case like this one, so this counts as unchecked."], "doubts": ["Some of these results are doubtful; see the notes after them."], "vertical_ionisation_energy_eV": {"ωB97M-V": 8.4, "PBE0-D3(BJ)": 8.31, "r²SCAN-D4": 7.99, "B2GP-PLYP-D3(BJ)": 8.17, "CCSD(T)": 8.25}, "Hartree–Fock_orbitals_[binding_eV,kinetic_eV,electrons]": [[11.8, 97.0, 1, "moved to the ionisation energy"], [13.6, 58.6, 4], [13.9, 57.3, 4], [16.3, 79.3, 4], [17.1, 84.5, 2], [18.5, 59.2, 2], [19.1, 56.7, 2], [35.1, 75.4, 4], [40.6, 107.0, 2], [49.2, 66.5, 1], [50.9, 64.7, 2], [52.5, 65.5, 3], [80.6, 37.2, 1], [82.4, 37.3, 1], [559.0, 794.4, 4], [713.8, 1013.4, 2]], "BEB_cross_section_Å²": {"10 eV": 0.0712, "12 eV": 0.161, "15 eV": 0.49, "20 eV": 1.77, "30 eV": 4.1, "50 eV": 6.37, "70 eV": 7.29, "100 eV": 7.63, "200 eV": 6.78, "500 eV": 4.37, "1000 eV": 2.75}, "its_peak": {"eV": 102, "Å²": 7.64}, "BEB_rate_coefficient_for_Maxwellian_electrons_m³_per_s": {"kT = 2 eV": {"value": 1.1e-16, "with_the_methods'_highest_and_lowest_ionisation_energies": [1.1e-16, 1.3e-16]}, "kT = 3 eV": {"value": 8.9e-16, "with_the_methods'_highest_and_lowest_ionisation_energies": [8.9e-16, 9.9e-16]}, "kT = 5 eV": {"value": 6.6e-15, "with_the_methods'_highest_and_lowest_ionisation_energies": [6.6e-15, 6.9e-15]}, "kT = 10 eV": {"value": 4e-14, "with_the_methods'_highest_and_lowest_ionisation_energies": [4e-14, 4.1e-14]}}, "on_G₀W₀'s_levels": {"G₀W₀_levels_[binding_eV,kinetic_eV,electrons,make-up]": [[8.3, 90.4, 1, "76% Ti 3d"], [12.2, 61.4, 4, "91% O 2p"], [12.5, 59.9, 4, "86% O 2p"], [14.3, 79.9, 4, "88% F 2p"], [14.9, 85.8, 2, "83% F 2p"], [17.0, 62.5, 2, "69% O 2p"], [17.5, 58.2, 2, "70% O 2p"], [30.5, 76.1, 4, "75% O 2s"], [34.9, 108.7, 2, "90% F 2s"], [43.4, 65.8, 1, "100% Ti 3p", "DFT's"], [44.9, 64.5, 5, "96% Ti 3p", "DFT's"], [69.8, 36.8, 2, "98% Ti 3s", "DFT's"], [522.8, 793.8, 4, "100% O 1s", "DFT's"], [672.5, 1012.9, 2, "100% F 1s", "DFT's"]], "BEB_cross_section_Å²": {"10 eV": 0.0841, "12 eV": 0.182, "15 eV": 0.939, "20 eV": 2.69, "30 eV": 5.28, "50 eV": 7.81, "70 eV": 8.76, "100 eV": 9.04, "200 eV": 7.89, "500 eV": 5.02, "1000 eV": 3.14}, "its_peak": {"eV": 96, "Å²": 9.05}, "BEB_rate_coefficient_for_Maxwellian_electrons_m³_per_s": {"kT = 2 eV": 1.7e-16, "kT = 3 eV": 1.4e-15, "kT = 5 eV": 9.6e-15, "kT = 10 eV": 5.3e-14}, "agreement": "Its first level, at 8.28 eV, is 1% below ωB97M-V's vertical ionisation energy. Its peak is 18% above that on Hartree–Fock's levels, and its rate at kT = 3 eV is 56% above theirs."}, "in_ωB97M-V": {"dipole_moment_D": 2.96, "mean_polarisability_Å³": 6.35}, "atoms_in_ωB97X-D3(BJ)_Å": "Ti 0.000 0.000 0.000; F -1.322 1.177 0.314; O 0.574 -1.037 1.350; H 1.068 -1.677 1.856; O 0.716 -0.115 -1.639; H 1.137 -0.232 -2.486", "notes_on_the_results": {"doubts": ["CCSD(T) is unsure, since its triples move it by 0.61 eV for the vertical ionisation energy."]}, "run_times": ["ωB97X-D3(BJ) relaxations of a neutral species, with its vibrations, and its single points in four functionals and with spin–orbit coupling, and its ions at that structure, its Hartree–Fock orbitals and its dipole in small fields, in PySCF (6 atoms): 588 s on 4 vCPUs (AMD EPYC).", "ωB97X-D3(BJ) single points of a neutral and its cation, with the neutral's Hartree–Fock orbitals and G0W0 levels, in PySCF (6 atoms): 79 s on 4 vCPUs (Intel Xeon)."]}